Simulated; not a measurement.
{"formula": "CaLa2Y4", "space_group": "R-3m", "property": "Bader charges", "method": {"name": "r²SCAN, with Bader's analysis of the density", "program": "our DFT code", "known_error": "In our tests on over 100 crystals, our DFT code's and VASP's mean charges of an element differed by 0.01 e in the median, and by about 0.3 e at most, in perchlorates, where our DFT code's match a calculation with all the electrons."}, "notes": ["Sites are numbered by element in the order of the structure's list, and are given only where an element's atoms differ by 0.05 e or more.", "A Bader charge is not an oxidation state: in a salt it's usually smaller, and in an alloy it also counts how the atoms share the space.", "Our own script averages the atoms' charges, and gives any maximum of the density on a bond between two like atoms of a non-metal or metalloid to those atoms.", "The remaining notes are on the crystal's structure and ground state.", "r²SCAN can give a metal moments that are too large, or that the real one lacks, and can choose the wrong order."], "caution": "Some of these results are doubtful; see the notes after them.", "structure": {"cell": {"a": 3.704, "c": 63.612}, "sites": [["Ca", "3a", 0, 0, 0], ["La", "6c", 0, 0, 0.4299], ["Y", "6c", 0, 0, 0.144], ["Y", "6c", 0, 0, 0.2827]], "relaxed_in": "r²SCAN", "starting_structure": "a calculated one from the Alexandria database"}, "values": {"mean_charges_e": null}, "ground_state": {"method": "r²SCAN", "program": "our DFT code", "energy_above_hull_meV_per_atom": 43, "magnetic_order": "antiferromagnetic", "kind_of_order_is_decided_in_this_method": false}, "notes_on_the_results": {"notes": ["A run for this analysis departs from the ground state's: a moment differs by 0.88 μB. So one of the two isn't converged, or they are in different states. For that reason its figures, which follow, don't count as the crystal's values.", "Bader charges, in e, as each element's mean: Ca +0.96, La −0.13 and Y −0.17.", "Where an element's atoms differ, their charges by site are: Y1 +0.07 and Y2 −0.41.", "The atoms' regions have mean volumes, in Å³, of: Ca 22.3, La 37.8 and Y 38.5.", "The remaining notes are on the crystal's structure and ground state.", "The magnetic order is undecided, since the lowest states are too close to rank with confidence."]}, "run_times": {"this_property": ["Our DFT code, r²SCAN single point with Bader charges (14 atoms, 169 k-points, spin-polarised): 7.3 min on 16 vCPUs (AMD EPYC)."]}}